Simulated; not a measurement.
{"series": "Capture at the (-2/-3) level of Al_Ga in crystalline InGaZnO₄, with Ga and Zn ordered in rows, alone and with a neighbouring defect", "what_changes": "the neighbour", "about": "These values are gathered from the members' own records, and the series may have further members that aren't given here. A pair of members is compared in the methods that have both. The methods disagree on it if two put it in opposite orders, each by more than any stated margin, and it's otherwise too close to tell if one is within that margin. Signs are counted likewise. A percentage is null where the mean size is within the margin. Agreement between methods doesn't show that they're right.", "quantities": [{"quantity": "the level above the valence band, in eV", "methods_and_checks": ["DFT, in supercells of 120 to 224 sites, with the screened hybrid HSE06, r²SCAN with 1/ε∞ of exact exchange (DD-r²SCAN), the middle-range hybrid HISS and plain r²SCAN. Each has its own band edges and its own curves, along the line between the two charges' minima. A small v is a vacancy. HSE06's levels passed their lab check, missing 55 measured ones, mostly in Si, Ge and GaN, by 0.13 eV on average (10% of the gap), while HISS's and r²SCAN's failed it. HSE06's differences within a host missed by 0.14 eV, nearly their own mean size, its only three in oxides were about 0.4 eV too shallow, and no gate oxide or silicon nitride was checked."], "members": [{"member": "Al_Ga–v_Ga", "note": "Its own record has further notes.", "HSE06": 1.73, "DD-r²SCAN": 2.4, "HISS": 2.28, "r²SCAN": 1.0}, {"member": "Al_Ga–v_In", "note": "It lies on site 2 of In's 2 kinds (6 O at a mean 2.19 Å in the crystal). Its own record has further notes.", "HSE06": 1.5, "DD-r²SCAN": 2.19, "HISS": 2.09, "r²SCAN": 0.72}], "agreement": {"margin": 0.03, "all methods": {"on_each_member's_sign": {"agree": 2, "disagree": 0}, "on_each_pair's_order": {"agree": 1, "disagree": 0}}, "DD-r²SCAN against HSE06": {"on_each_member's_sign": {"agree": 2, "disagree": 0}, "on_each_pair's_order": {"agree": 1, "disagree": 0}, "mean_difference": 0.68, "mean_absolute_difference_as_percent_of_the_mean_size": 42.1, "mean_absolute_difference_in_changes_between_members_as_percent_of_their_mean_size": 8.7}, "HISS against HSE06": {"on_each_member's_sign": {"agree": 2, "disagree": 0}, "on_each_pair's_order": {"agree": 1, "disagree": 0}, "mean_difference": 0.57, "mean_absolute_difference_as_percent_of_the_mean_size": 35.3, "mean_absolute_difference_in_changes_between_members_as_percent_of_their_mean_size": 17.4}, "r²SCAN against HSE06": {"on_each_member's_sign": {"agree": 2, "disagree": 0}, "on_each_pair's_order": {"agree": 1, "disagree": 0}, "mean_difference": -0.755, "mean_absolute_difference_as_percent_of_the_mean_size": 46.7, "mean_absolute_difference_in_changes_between_members_as_percent_of_their_mean_size": 21.7}}}, {"quantity": "the mean of the two charges' relaxation energies, in eV", "methods_and_checks": ["DFT, in supercells of 120 to 224 sites, with the screened hybrid HSE06, r²SCAN with 1/ε∞ of exact exchange (DD-r²SCAN), the middle-range hybrid HISS and plain r²SCAN. Each has its own band edges and its own curves, along the line between the two charges' minima. A small v is a vacancy. These missed their lab check: 20 in HSE06, mostly in GaN, were too large by 0.17 eV on average (53% of their mean), as an offset and not a factor, though changes within a host were good to 28%."], "members": [{"member": "Al_Ga–v_Ga", "note": "Its own record has further notes.", "HSE06": 1.09, "DD-r²SCAN": 1.33, "HISS": 1.44, "r²SCAN": 0.63}, {"member": "Al_Ga–v_In", "note": "It lies on site 2 of In's 2 kinds (6 O at a mean 2.19 Å in the crystal). Its own record has further notes.", "HSE06": 1.06, "DD-r²SCAN": 1.24, "HISS": 1.33, "r²SCAN": 0.37}], "agreement": {"margin": 0.03, "all methods": {"on_each_member's_sign": {"agree": 2, "disagree": 0}, "on_each_pair's_order": {"agree": 0, "disagree": 0, "too_close_to_tell": 1}}, "DD-r²SCAN against HSE06": {"on_each_member's_sign": {"agree": 2, "disagree": 0}, "on_each_pair's_order": {"agree": 0, "disagree": 0, "too_close_to_tell": 1}, "mean_difference": 0.21, "mean_absolute_difference_as_percent_of_the_mean_size": 19.5, "mean_absolute_difference_in_changes_between_members_as_percent_of_their_mean_size": 200.0}, "HISS against HSE06": {"on_each_member's_sign": {"agree": 2, "disagree": 0}, "on_each_pair's_order": {"agree": 0, "disagree": 0, "too_close_to_tell": 1}, "mean_difference": 0.31, "mean_absolute_difference_as_percent_of_the_mean_size": 28.8, "mean_absolute_difference_in_changes_between_members_as_percent_of_their_mean_size": 266.7}, "r²SCAN against HSE06": {"on_each_member's_sign": {"agree": 2, "disagree": 0}, "on_each_pair's_order": {"agree": 0, "disagree": 0, "too_close_to_tell": 1}, "mean_difference": -0.575, "mean_absolute_difference_as_percent_of_the_mean_size": 53.5, "mean_absolute_difference_in_changes_between_members_as_percent_of_their_mean_size": 766.7}}}, {"quantity": "the classical barrier to capturing an electron, in eV, where the level is in the gap and the curves give one under 2.5", "methods_and_checks": ["DFT, in supercells of 120 to 224 sites, with the screened hybrid HSE06, r²SCAN with 1/ε∞ of exact exchange (DD-r²SCAN), the middle-range hybrid HISS and plain r²SCAN. Each has its own band edges and its own curves, along the line between the two charges' minima. A small v is a vacancy. These missed their lab check: half of 16 in HSE06 were 0.12 to 2.3 eV where the measured activation energy is under 0.09, so a high one doesn't show that the real capture is slow."], "members": [{"member": "Al_Ga–v_Ga", "note": "Its own record has further notes.", "HSE06": 0.0, "DD-r²SCAN": 0.01, "HISS": 0.01, "r²SCAN": 0.0}, {"member": "Al_Ga–v_In", "note": "It lies on site 2 of In's 2 kinds (6 O at a mean 2.19 Å in the crystal). Its own record has further notes.", "HSE06": 0.02, "DD-r²SCAN": 0.06, "HISS": 0.06}]}, {"quantity": "the classical barrier to capturing a hole, in eV, where the level is in the gap and the curves give one under 2.5", "methods_and_checks": ["DFT, in supercells of 120 to 224 sites, with the screened hybrid HSE06, r²SCAN with 1/ε∞ of exact exchange (DD-r²SCAN), the middle-range hybrid HISS and plain r²SCAN. Each has its own band edges and its own curves, along the line between the two charges' minima. A small v is a vacancy. These missed their lab check: half of 16 in HSE06 were 0.12 to 2.3 eV where the measured activation energy is under 0.09, so a high one doesn't show that the real capture is slow."], "members": [{"member": "Al_Ga–v_Ga", "note": "Its own record has further notes. HSE06's is 0.1 to 0.2, by where the extension begins. HISS's and r²SCAN's rest on an extended curve. In HSE06 the range of the hole's barrier includes an extension from a point at which two orbitals seem to mix, which tends to be too high."}, {"member": "Al_Ga–v_In", "note": "It lies on site 2 of In's 2 kinds (6 O at a mean 2.19 Å in the crystal). Its own record has further notes. HSE06's, DD-r²SCAN's, HISS's and r²SCAN's rest on an extended curve.", "HSE06": 0.07}]}]}